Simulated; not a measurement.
{"material": "amorphous Al₀.₆Ta₀.₄O₁.₁₆N₀.₅ on Si", "family": "amorphous insulators on silicon, germanium and other cubic channels", "design": {"channel": "Si", "host": "Al", "guest": "Ta", "share": 0.4, "nitrogen": 0.3}, "what": "one periodic stack of amorphous Al₀.₆Ta₀.₄O₁.₁₆N₀.₅ and Si(001), with two interfaces", "formula": "Al29Ta19N28O65Si88", "method": "A stack is periodic, with two abrupt interfaces on Si(001), and has no native oxide, interlayer, hydrogen or fixed charge. The insulator has just enough extra anions to take the electrons of the faces' cut bonds. The insulator was melted and quenched between the faces by the learned potential PET-MAD, with every mass set to 25 u, under restraints that keep the channel whole, its back bonds free of anions, the anions apart and the film unpolarised. Then r²SCAN relaxed it for up to about eight steps at one k-point, with the channel's inner planes held, and lined up the two sides by the potentials at their atoms. The insulator's edges are medians over 6 cells of the glass alone, which PET-MAD quenched and r²SCAN relaxed. They are from PBE0 with 1/ε∞ of exact exchange, in one snapshot of PET-MAD's zero-point and 300 K vibrations. The channel's edges are HSE06's at r²SCAN's lattice, with the valence edge raised as spin–orbit coupling raises r²SCAN's. The code is our DFT code, but for the channel's lattice and spin–orbit shift and the glass's ε∞, which are VASP's.", "check_against_measurements": {"summary": "This method failed its check, against internal photoemission from one group on 12 channels and photoemission from seven groups on silicon. Between channels, a change in the insulator's conduction edge over the channel's valence edge was 0.68 eV off (root mean square), where 0.5 was allowed and predicting no change gives 0.70. A change of insulator was 0.69 eV off for electrons, against 0.64, and 0.87 for holes, against 0.92. Without silica, both were about twice as far off as predicting no change. Against internal photoemission, the conduction edges of insulators other than silica lay 0.5 eV too low on silicon, on average, and 0.5 eV too high on germanium. Barriers for holes were 0.7 eV too high on average, and Al₂O₃'s and HfO₂'s on silicon 0.9 to 2.3 eV too high. Nine of the alloy channels weren't compared, SiGe among them. The channel's gap, which the barrier for electrons subtracts, is unchecked, as are the density, the permittivity and the bonds.", "properties": {}}, "caveats": ["The potential feels no long-range field, and it sets where the ions near the interface end up, and so the interface's dipole. Melting eight pairs again in r²SCAN moved their mean barriers by up to 0.7 eV, and the standard errors leave that out.", "A stack has a gap if r²SCAN gives it over 0.3 eV at its one k-point. The others are averaged in, and the mean is unsound if they are the majority.", "By our own rule, a cell is partly crystallised if its cations' strongest Bragg peak is over half a perfect crystal's. Glassy ones have 0.15 to 0.4 of it, and some lie between.", "The hybrid's gaps of these glasses can miss those of real films by about 2 eV either way. Silica's is 9.9 eV against a measured 8.9 (Afanas'ev and Stesmans, 2000)."], "why_null": "On silicon, melts by this potential put the conduction edges of Al₂O₃, AlN and ZrO₂ 0.9 to 1.7 eV below those from internal photoemission, so such melts' barriers are left null where the cations are mostly Al or mostly Zr.", "against_photoemission": "This very pair wasn't compared. In the check's Al₂O₃ on Si, the insulator's conduction edge over the channel's valence edge is 1.37 eV below the median of 4 series of measurements (whose values span 0.6 eV), and the barrier for holes is 1.87 eV above the median of 6 series of measurements (whose values span 1.0 eV). Nitrogen moves the valence edge, and this design may miss by another amount.", "this_stack": {"electron_barrier_ev": null, "hole_barrier_ev": null, "r2scan_gap_at_one_k_point_ev": 0.749}, "mean_of_all_stacks": {"electron_barrier_ev": null, "hole_barrier_ev": null, "percent_with_a_gap": 60.0}, "partly_crystallised": false, "strongest_bragg_peak_of_the_cations": 0.189, "mean_atom_of_the_channel_faces": {"bonds_to_insulator_anions": 1.938, "bonds_to_insulator_cations": 0.062, "bonds_along_the_face": 0.0, "share_with_under_four_bonds": 0.062}, "largest_force_left_ev_angstrom": 0.111, "quench_ps": 14.1, "structure_from_learned_potential": {"lattice_angstrom": [[10.88, 0.0, 0.0], [0.0, 10.88, 0.0], [0.0, 0.0, 31.78]], "sites_fractional": [["Si", 0.9643, 0.9809, 0.4323], ["Si", 0.2908, 0.2769, 0.4364], ["Si", 0.9975, 0.5003, 0.4198], ["Si", 0.2047, 0.6936, 0.4345], ["Si", 0.4596, 0.9854, 0.4248], ["Si", 0.7779, 0.3159, 0.431], ["Si", 0.4809, 0.4891, 0.4264], ["Si", 0.7642, 0.7743, 0.4141], ["Si", 0.1363, 0.3688, 0.3879], ["Si", 0.3609, 0.1304, 0.3845], ["Si", 0.1206, 0.8697, 0.3935], ["Si", 0.3533, 0.6125, 0.3842], ["Si", 0.6282, 0.3908, 0.3838], ["Si", 0.8689, 0.1378, 0.3919], ["Si", 0.6127, 0.8885, 0.3831], ["Si", 0.8737, 0.6249, 0.3787], ["Si", 0.0022, 0.2463, 0.3454], ["Si", 0.241, 0.9943, 0.3446], ["Si", 0.0054, 0.7578, 0.3425], ["Si", 0.243, 0.4916, 0.3398], ["Si", 0.5019, 0.251, 0.3439], ["Si", 0.7533, 0.0091, 0.3437], ["Si", 0.492, 0.7441, 0.344], ["Si", 0.7486, 0.5017, 0.3386], ["Si", 0.125, 0.125, 0.2995], ["Si", 0.375, 0.375, 0.2995], ["Si", 0.125, 0.625, 0.2995], ["Si", 0.375, 0.875, 0.2995], ["Si", 0.625, 0.125, 0.2995], ["Si", 0.875, 0.375, 0.2995], ["Si", 0.625, 0.625, 0.2995], ["Si", 0.875, 0.875, 0.2995], ["Si", 0.0, 0.0, 0.2568], ["Si", 0.25, 0.25, 0.2568], ["Si", 0.0, 0.5, 0.2568], ["Si", 0.25, 0.75, 0.2568], ["Si", 0.5, 0.0, 0.2568], ["Si", 0.75, 0.25, 0.2568], ["Si", 0.5, 0.5, 0.2568], ["Si", 0.75, 0.75, 0.2568], ["Si", 0.125, 0.375, 0.214], ["Si", 0.375, 0.125, 0.214], ["Si", 0.125, 0.875, 0.214], ["Si", 0.375, 0.625, 0.214], ["Si", 0.625, 0.375, 0.214], ["Si", 0.875, 0.125, 0.214], ["Si", 0.625, 0.875, 0.214], ["Si", 0.875, 0.625, 0.214], ["Si", 0.0, 0.25, 0.1712], ["Si", 0.25, 0.0, 0.1712], ["Si", 0.0, 0.75, 0.1712], ["Si", 0.25, 0.5, 0.1712], ["Si", 0.5, 0.25, 0.1712], ["Si", 0.75, 0.0, 0.1712], ["Si", 0.5, 0.75, 0.1712], ["Si", 0.75, 0.5, 0.1712], ["Si", 0.125, 0.125, 0.1284], ["Si", 0.375, 0.375, 0.1284], ["Si", 0.125, 0.625, 0.1284], ["Si", 0.375, 0.875, 0.1284], ["Si", 0.625, 0.125, 0.1284], ["Si", 0.875, 0.375, 0.1284], ["Si", 0.625, 0.625, 0.1284], ["Si", 0.875, 0.875, 0.1284], ["Si", 0.0034, 0.9982, 0.0882], ["Si", 0.2546, 0.2476, 0.0835], ["Si", 0.9996, 0.5026, 0.0834], ["Si", 0.2551, 0.7476, 0.0829], ["Si", 0.5052, 0.9926, 0.0829], ["Si", 0.7529, 0.2497, 0.0863], ["Si", 0.4968, 0.5047, 0.0847], ["Si", 0.7531, 0.749, 0.0834], ["Si", 0.1348, 0.3856, 0.0413], ["Si", 0.3817, 0.1152, 0.0393], ["Si", 0.1264, 0.8794, 0.0439], ["Si", 0.3831, 0.6321, 0.0361], ["Si", 0.6326, 0.3816, 0.0459], ["Si", 0.8807, 0.1203, 0.0462], ["Si", 0.6353, 0.8738, 0.0374], ["Si", 0.877, 0.6266, 0.0378], ["Si", 0.0279, 0.2291, 0.0087], ["Si", 0.2245, 0.0181, 0.9962], ["Si", 0.989, 0.7792, 0.9994], ["Si", 0.2813, 0.4794, 0.9933], ["Si", 0.5, 0.266, 0.0048], ["Si", 0.7858, 0.9875, 0.9967], ["Si", 0.5328, 0.735, 0.9904], ["Si", 0.7256, 0.5188, 0.9966], ["N", 0.3183, 0.5527, 0.8416], ["Al", 0.3474, 0.5682, 0.727], ["O", 0.1881, 0.5135, 0.7302], ["O", 0.86, 0.8691, 0.4349], ["O", 0.7938, 0.0342, 0.8325], ["O", 0.8225, 0.585, 0.5818], ["Al", 0.9454, 0.9751, 0.5299], ["Al", 0.6071, 0.6022, 0.7584], ["O", 0.7386, 0.0002, 0.7543], ["N", 0.6284, 0.6238, 0.9713], ["O", 0.555, 0.3036, 0.6612], ["N", 0.6311, 0.5484, 0.8168], ["O", 0.8897, 0.8222, 0.5273], ["O", 0.0848, 0.6334, 0.5659], ["N", 0.793, 0.6407, 0.8857], ["O", 0.0556, 0.6206, 0.8239], ["Al", 0.7853, 0.9711, 0.701], ["O", 0.5637, 0.7801, 0.8684], ["Al", 0.3308, 0.7673, 0.6402], ["Al", 0.0446, 0.8812, 0.7466], ["N", 0.3192, 0.7221, 0.7027], ["Al", 0.5984, 0.935, 0.7743], ["Ta", 0.2705, 0.2567, 0.5439], ["O", 0.0744, 0.9839, 0.5635], ["Al", 0.6739, 0.1844, 0.928], ["N", 0.8187, 0.2909, 0.7066], ["N", 0.1888, 0.9671, 0.7224], ["O", 0.765, 0.4469, 0.9534], ["N", 0.1463, 0.7541, 0.647], ["O", 0.7424, 0.8137, 0.6906], ["N", 0.4724, 0.2764, 0.5406], ["O", 0.9569, 0.268, 0.965], ["N", 0.2753, 0.7895, 0.7923], ["O", 0.8884, 0.8828, 0.9822], ["N", 0.0547, 0.082, 0.6435], ["Al", 0.845, 0.6857, 0.7029], ["O", 0.786, 0.5958, 0.7459], ["Al", 0.437, 0.7369, 0.4723], ["Ta", 0.2186, 0.5394, 0.5864], ["O", 0.1296, 0.1328, 0.9879], ["N", 0.4326, 0.3466, 0.448], ["Al", 0.9416, 0.6964, 0.8618], ["O", 0.5303, 0.0621, 0.8045], ["Al", 0.8426, 0.4919, 0.627], ["O", 0.1027, 0.2847, 0.8897], ["Ta", 0.094, 0.9148, 0.618], ["O", 0.3178, 0.1, 0.5607], ["O", 0.3574, 0.2149, 0.8918], ["Ta", 0.5253, 0.084, 0.688], ["Al", 0.5706, 0.7897, 0.6863], ["O", 0.748, 0.0695, 0.9559], ["O", 0.5498, 0.9936, 0.5696], ["N", 0.5451, 0.2512, 0.9533], ["O", 0.6172, 0.1537, 0.8769], ["O", 0.8541, 0.0847, 0.5626], ["Al", 0.5644, 0.4632, 0.6845], ["O", 0.281, 0.9002, 0.6088], ["O", 0.0155, 0.1903, 0.7498], ["Al", 0.5658, 0.2144, 0.7808], ["Al", 0.9428, 0.6209, 0.7786], ["O", 0.3961, 0.4627, 0.6872], ["Al", 0.1638, 0.8156, 0.923], ["N", 0.1026, 0.2612, 0.566], ["O", 0.4988, 0.194, 0.7322], ["N", 0.9364, 0.835, 0.6139], ["Al", 0.7501, 0.1849, 0.846], ["N", 0.5294, 0.4629, 0.8944], ["O", 0.5329, 0.8209, 0.5034], ["Ta", 0.9645, 0.2073, 0.9107], ["Ta", 0.4721, 0.4727, 0.8328], ["O", 0.9651, 0.1892, 0.8309], ["Al", 0.2819, 0.0674, 0.8993], ["Al", 0.6827, 0.5492, 0.9197], ["Ta", 0.102, 0.1139, 0.7021], ["O", 0.7002, 0.4607, 0.6507], ["O", 0.2791, 0.7007, 0.4782], ["N", 0.882, 0.3177, 0.619], ["Al", 0.5474, 0.9704, 0.5142], ["N", 0.699, 0.0832, 0.6693], ["N", 0.4318, 0.1101, 0.6394], ["Ta", 0.5378, 0.2373, 0.4896], ["O", 0.621, 0.7747, 0.7819], ["Al", 0.4026, 0.0027, 0.5972], ["Ta", 0.1085, 0.36, 0.7519], ["Ta", 0.735, 0.2663, 0.6544], ["Ta", 0.9281, 0.7164, 0.5721], ["Al", 0.0477, 0.9623, 0.8546], ["O", 0.4718, 0.0625, 0.4713], ["N", 0.9606, 0.4456, 0.767], ["O", 0.1823, 0.069, 0.8547], ["O", 0.9415, 0.9891, 0.7177], ["Ta", 0.891, 0.0734, 0.7852], ["N", 0.0002, 0.7224, 0.7324], ["O", 0.8026, 0.2534, 0.8948], ["N", 0.3865, 0.3646, 0.9905], ["O", 0.2443, 0.2335, 0.4835], ["O", 0.485, 0.8244, 0.6422], ["N", 0.7316, 0.2527, 0.7931], ["Ta", 0.4153, 0.3615, 0.9274], ["O", 0.6937, 0.3086, 0.4739], ["O", 0.6575, 0.0945, 0.5104], ["Al", 0.4858, 0.2551, 0.609], ["O", 0.5176, 0.6003, 0.458], ["O", 0.084, 0.6016, 0.4445], ["Ta", 0.0917, 0.631, 0.6832], ["N", 0.1856, 0.2703, 0.6987], ["O", 0.4714, 0.8165, 0.9531], ["O", 0.2671, 0.4466, 0.5411], ["N", 0.9306, 0.5908, 0.6632], ["O", 0.0854, 0.7405, 0.9624], ["O", 0.6228, 0.4338, 0.737], ["O", 0.9843, 0.0245, 0.4799], ["O", 0.8945, 0.4087, 0.4426], ["O", 0.1902, 0.3077, 0.7998], ["Ta", 0.69, 0.6984, 0.8389], ["O", 0.3368, 0.335, 0.6114], ["Ta", 0.2181, 0.6942, 0.8389], ["Al", 0.1233, 0.2197, 0.8393], ["O", 0.172, 0.4888, 0.644], ["O", 0.4163, 0.9925, 0.8822], ["Al", 0.4758, 0.1286, 0.8546], ["O", 0.9865, 0.0424, 0.9011], ["N", 0.0692, 0.8052, 0.8752], ["O", 0.5709, 0.6336, 0.7021], ["O", 0.4733, 0.2925, 0.8198], ["O", 0.2965, 0.7715, 0.8922], ["O", 0.3986, 0.8536, 0.433], ["Al", 0.2794, 0.3702, 0.6627], ["Al", 0.4472, 0.8371, 0.8997], ["N", 0.0084, 0.9515, 0.7976], ["N", 0.4995, 0.9228, 0.7237], ["O", 0.3404, 0.6452, 0.6007], ["Al", 0.6857, 0.098, 0.5653], ["O", 0.8567, 0.7276, 0.8131], ["O", 0.2783, 0.4845, 0.9407], ["Ta", 0.7878, 0.3831, 0.7539], ["Ta", 0.9807, 0.1861, 0.5962], ["Ta", 0.3256, 0.857, 0.7394], ["O", 0.445, 0.5549, 0.7701], ["O", 0.2291, 0.9705, 0.9429], ["O", 0.6492, 0.2225, 0.5962]]}, "structure_after_r2scan": {"lattice_angstrom": [[10.88, 0.0, 0.0], [0.0, 10.88, 0.0], [0.0, 0.0, 31.78]], "sites_fractional": [["Si", 0.9659, 0.9779, 0.4336], ["Si", 0.2914, 0.2746, 0.4335], ["Si", 0.9944, 0.4977, 0.4199], ["Si", 0.1959, 0.6931, 0.434], ["Si", 0.4599, 0.9877, 0.4243], ["Si", 0.7777, 0.3127, 0.4317], ["Si", 0.4753, 0.4918, 0.4303], ["Si", 0.7703, 0.7792, 0.411], ["Si", 0.1357, 0.3691, 0.3878], ["Si", 0.3629, 0.1302, 0.3827], ["Si", 0.119, 0.8688, 0.3936], ["Si", 0.3498, 0.6109, 0.3858], ["Si", 0.6256, 0.3941, 0.3868], ["Si", 0.8704, 0.1364, 0.3932], ["Si", 0.611, 0.8866, 0.3833], ["Si", 0.873, 0.6219, 0.3778], ["Si", 0.0019, 0.246, 0.3454], ["Si", 0.2406, 0.9934, 0.344], ["Si", 0.0049, 0.7577, 0.3421], ["Si", 0.243, 0.4919, 0.3398], ["Si", 0.5039, 0.2537, 0.344], ["Si", 0.7543, 0.008, 0.3441], ["Si", 0.4898, 0.7421, 0.3444], ["Si", 0.7451, 0.4987, 0.3389], ["Si", 0.125, 0.125, 0.2995], ["Si", 0.375, 0.375, 0.2995], ["Si", 0.125, 0.625, 0.2995], ["Si", 0.375, 0.875, 0.2995], ["Si", 0.625, 0.125, 0.2995], ["Si", 0.875, 0.375, 0.2995], ["Si", 0.625, 0.625, 0.2995], ["Si", 0.875, 0.875, 0.2995], ["Si", 0.0, 0.0, 0.2568], ["Si", 0.25, 0.25, 0.2568], ["Si", 0.0, 0.5, 0.2568], ["Si", 0.25, 0.75, 0.2568], ["Si", 0.5, 0.0, 0.2568], ["Si", 0.75, 0.25, 0.2568], ["Si", 0.5, 0.5, 0.2568], ["Si", 0.75, 0.75, 0.2568], ["Si", 0.125, 0.375, 0.214], ["Si", 0.375, 0.125, 0.214], ["Si", 0.125, 0.875, 0.214], ["Si", 0.375, 0.625, 0.214], ["Si", 0.625, 0.375, 0.214], ["Si", 0.875, 0.125, 0.214], ["Si", 0.625, 0.875, 0.214], ["Si", 0.875, 0.625, 0.214], ["Si", 0.0, 0.25, 0.1712], ["Si", 0.25, 0.0, 0.1712], ["Si", 0.0, 0.75, 0.1712], ["Si", 0.25, 0.5, 0.1712], ["Si", 0.5, 0.25, 0.1712], ["Si", 0.75, 0.0, 0.1712], ["Si", 0.5, 0.75, 0.1712], ["Si", 0.75, 0.5, 0.1712], ["Si", 0.125, 0.125, 0.1284], ["Si", 0.375, 0.375, 0.1284], ["Si", 0.125, 0.625, 0.1284], ["Si", 0.375, 0.875, 0.1284], ["Si", 0.625, 0.125, 0.1284], ["Si", 0.875, 0.375, 0.1284], ["Si", 0.625, 0.625, 0.1284], ["Si", 0.875, 0.875, 0.1284], ["Si", 0.0045, 0.9966, 0.0895], ["Si", 0.2549, 0.2462, 0.0845], ["Si", 0.9997, 0.502, 0.0841], ["Si", 0.2555, 0.7475, 0.0836], ["Si", 0.5026, 0.9931, 0.0829], ["Si", 0.7521, 0.2496, 0.0877], ["Si", 0.4965, 0.5035, 0.0849], ["Si", 0.7528, 0.7494, 0.0835], ["Si", 0.1369, 0.3842, 0.0429], ["Si", 0.3753, 0.1143, 0.0388], ["Si", 0.1255, 0.8782, 0.0449], ["Si", 0.3808, 0.6313, 0.0365], ["Si", 0.632, 0.3778, 0.0467], ["Si", 0.8791, 0.1185, 0.0494], ["Si", 0.6331, 0.8748, 0.0376], ["Si", 0.8749, 0.6225, 0.0384], ["Si", 0.0222, 0.2313, 0.0132], ["Si", 0.2119, 0.019, 0.9963], ["Si", 0.9876, 0.7763, 0.002], ["Si", 0.2825, 0.4748, 0.9954], ["Si", 0.5001, 0.2621, 0.0061], ["Si", 0.7889, 0.9877, 0.9994], ["Si", 0.531, 0.7332, 0.9921], ["Si", 0.7225, 0.5146, 0.9981], ["N", 0.3158, 0.5409, 0.8455], ["Al", 0.3475, 0.5486, 0.7302], ["O", 0.1902, 0.4905, 0.7342], ["O", 0.8592, 0.8672, 0.4374], ["O", 0.79, 0.0142, 0.8329], ["O", 0.8305, 0.5587, 0.5826], ["Al", 0.9528, 0.9475, 0.5303], ["Al", 0.6079, 0.5824, 0.7601], ["O", 0.735, 0.9861, 0.7547], ["N", 0.6257, 0.6204, 0.9736], ["O", 0.5556, 0.2732, 0.6647], ["N", 0.6296, 0.5374, 0.8191], ["O", 0.9193, 0.789, 0.5261], ["O", 0.098, 0.586, 0.5725], ["N", 0.7879, 0.6322, 0.8873], ["O", 0.0529, 0.6035, 0.8265], ["Al", 0.7841, 0.9524, 0.7024], ["O", 0.5584, 0.767, 0.8702], ["Al", 0.3234, 0.7333, 0.6431], ["Al", 0.0448, 0.8589, 0.7486], ["N", 0.3262, 0.7025, 0.7054], ["Al", 0.596, 0.9246, 0.776], ["Ta", 0.2723, 0.2197, 0.5363], ["O", 0.076, 0.9705, 0.5664], ["Al", 0.677, 0.1854, 0.9294], ["N", 0.8174, 0.2669, 0.7075], ["N", 0.1869, 0.9432, 0.7235], ["O", 0.7569, 0.4402, 0.9547], ["N", 0.1466, 0.729, 0.6515], ["O", 0.7418, 0.7952, 0.6924], ["N", 0.4639, 0.2606, 0.5437], ["O", 0.9437, 0.2802, 0.9727], ["N", 0.2739, 0.7744, 0.7939], ["O", 0.8883, 0.8809, 0.9847], ["N", 0.0506, 0.0555, 0.6457], ["Al", 0.8432, 0.6654, 0.7048], ["O", 0.7848, 0.5772, 0.7484], ["Al", 0.4198, 0.7441, 0.4754], ["Ta", 0.2361, 0.4879, 0.5905], ["O", 0.1084, 0.1287, 0.9842], ["N", 0.4273, 0.3459, 0.4508], ["Al", 0.9383, 0.6807, 0.8633], ["O", 0.5304, 0.0496, 0.807], ["Al", 0.8444, 0.4658, 0.6277], ["O", 0.0829, 0.2615, 0.8955], ["Ta", 0.0999, 0.8916, 0.6198], ["O", 0.3399, 0.0595, 0.5425], ["O", 0.3539, 0.2064, 0.8947], ["Ta", 0.5248, 0.08, 0.69], ["Al", 0.5702, 0.7728, 0.6896], ["O", 0.7653, 0.0772, 0.9579], ["O", 0.5599, 0.9695, 0.5771], ["N", 0.5425, 0.2429, 0.9546], ["O", 0.6259, 0.1484, 0.878], ["O", 0.8536, 0.0548, 0.5625], ["Al", 0.5665, 0.4389, 0.6862], ["O", 0.2859, 0.8729, 0.6116], ["O", 0.0154, 0.1712, 0.7512], ["Al", 0.5648, 0.203, 0.784], ["Al", 0.941, 0.602, 0.7806], ["O", 0.4, 0.4411, 0.6919], ["Al", 0.1598, 0.8068, 0.9248], ["N", 0.1212, 0.2266, 0.5703], ["O", 0.4919, 0.181, 0.7365], ["N", 0.9509, 0.8018, 0.6119], ["Al", 0.7682, 0.1718, 0.8477], ["N", 0.5285, 0.4571, 0.8961], ["O", 0.4843, 0.8347, 0.5126], ["Ta", 0.9591, 0.1823, 0.9239], ["Ta", 0.47, 0.462, 0.8349], ["O", 0.9507, 0.1725, 0.8297], ["Al", 0.2796, 0.0593, 0.8999], ["Al", 0.6754, 0.5438, 0.9217], ["Ta", 0.1013, 0.0911, 0.7039], ["O", 0.6992, 0.4328, 0.6506], ["O", 0.2627, 0.707, 0.4787], ["N", 0.8875, 0.2882, 0.6193], ["Al", 0.4863, 0.9866, 0.5239], ["N", 0.6964, 0.0613, 0.6702], ["N", 0.4289, 0.0861, 0.6407], ["Ta", 0.5399, 0.2336, 0.4915], ["O", 0.6189, 0.7641, 0.7829], ["Al", 0.439, 0.9379, 0.6123], ["Ta", 0.1071, 0.3384, 0.7556], ["Ta", 0.7384, 0.2408, 0.6543], ["Ta", 0.9468, 0.6792, 0.5708], ["Al", 0.0408, 0.9467, 0.8572], ["O", 0.4654, 0.0753, 0.4679], ["N", 0.9594, 0.4265, 0.7687], ["O", 0.1731, 0.056, 0.8574], ["O", 0.9397, 0.9681, 0.7201], ["Ta", 0.8891, 0.0507, 0.7855], ["N", 0.9993, 0.7, 0.7343], ["O", 0.8144, 0.2402, 0.8979], ["N", 0.3928, 0.3663, 0.992], ["O", 0.2322, 0.2193, 0.4783], ["O", 0.4828, 0.8041, 0.644], ["N", 0.7305, 0.2397, 0.7951], ["Ta", 0.4127, 0.3555, 0.9287], ["O", 0.6971, 0.299, 0.4761], ["O", 0.6305, 0.0858, 0.5151], ["Al", 0.4822, 0.2315, 0.608], ["O", 0.5027, 0.605, 0.4627], ["O", 0.0769, 0.6002, 0.4452], ["Ta", 0.0884, 0.6021, 0.6851], ["N", 0.1901, 0.2442, 0.7032], ["O", 0.468, 0.8129, 0.9545], ["O", 0.2743, 0.4087, 0.5412], ["N", 0.9261, 0.5651, 0.6663], ["O", 0.0832, 0.7346, 0.965], ["O", 0.6236, 0.4152, 0.7388], ["O", 0.9899, 0.0127, 0.4822], ["O", 0.8922, 0.408, 0.444], ["O", 0.1782, 0.2918, 0.8057], ["Ta", 0.6862, 0.6896, 0.8401], ["O", 0.3424, 0.3278, 0.6174], ["Ta", 0.2147, 0.6815, 0.8413], ["Al", 0.1044, 0.2038, 0.8442], ["O", 0.1702, 0.4607, 0.65], ["O", 0.4158, 0.9854, 0.8838], ["Al", 0.4813, 0.1202, 0.8574], ["O", 0.9786, 0.0223, 0.9037], ["N", 0.0656, 0.7891, 0.8771], ["O", 0.5743, 0.6153, 0.7034], ["O", 0.4732, 0.2805, 0.8232], ["O", 0.2927, 0.7647, 0.8936], ["O", 0.3965, 0.858, 0.434], ["Al", 0.2817, 0.3483, 0.669], ["Al", 0.4439, 0.8294, 0.9011], ["N", 0.0085, 0.9329, 0.7994], ["N", 0.5004, 0.9109, 0.7244], ["O", 0.3445, 0.6076, 0.6065], ["Al", 0.686, 0.073, 0.5665], ["O", 0.8551, 0.7108, 0.8145], ["O", 0.2742, 0.4739, 0.9425], ["Ta", 0.7888, 0.3623, 0.7544], ["Ta", 0.9875, 0.155, 0.5958], ["Ta", 0.3273, 0.8397, 0.7414], ["O", 0.4454, 0.5382, 0.7729], ["O", 0.2251, 0.9653, 0.9444], ["O", 0.6479, 0.2012, 0.5971]]}, "definitions": "The barrier for holes is the channel's valence edge less the insulator's, and that for electrons is the insulator's conduction edge less the channel's. By our own rule, the glass's valence edge passes over one filled level for every 20 anions, which in oxides usually puts it 0.2 to 0.7 eV under the highest, and with nitrogen can put it further. Its conduction edge passes over up to as many empty levels that are spread over fewer than ten atoms.", "run_times": ["r²SCAN and HSE06 on the channel's crystal in our DFT code (8 atoms): 26 s on 16 vCPUs (Intel Xeon).", "melt, quench and vibrations of the glass with PET-MAD, 6 runs (114 atoms): 4,423 to 4,719 s each on 4 vCPUs (AMD EPYC).", "r²SCAN relaxation of the glass in our DFT code, 6 runs (114 atoms): 211 to 469 s each on 16 vCPUs (AMD EPYC, Intel Xeon).", "levels of the glass in our DFT code, once with HSE06 and twice with dielectric-dependent PBE0, 6 runs (114 atoms): 229 to 441 s each on 16 vCPUs (AMD EPYC, Intel Xeon).", "melt and quench of the insulator on the channel with PET-MAD, 10 runs (229 atoms): 650 to 1,356 s each on 16 vCPUs (AMD EPYC, Intel Xeon).", "r²SCAN relaxation of the stack in our DFT code, 10 runs (229 atoms): 103 to 203 s each on 16 vCPUs (AMD EPYC, Intel Xeon)."]}